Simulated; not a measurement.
{"formula": "Am2PN4", "space_group": "Pnma", "property": "orbital make-up of the electronic states", "method": {"name": "r²SCAN, with Löwdin's projections of the states", "program": "our DFT code", "known_error": "In our tests on 61 crystals, our DFT code and VASP agreed within 0.05 eV on a centre and 1 point on a share nine times in ten, but another choice of orbitals often changes a share by 10 to 60% of itself, and typically moves a centre by 0.1 eV, or by 0.3 for an early metal's d and 0.7 for a metal's p."}, "notes": ["Our DFT code projects the states on free atoms' orbitals, made orthogonal by Löwdin's method, and our own script averages over energy, so counts and shares are approximate.", "A shell's centre is the mean energy of the middle 80% of its filled states, over all its element's atoms, and its marks are the means around their 10% and 90% points. Its count includes its share of the bonds, so a formally empty shell has one too.", "What a shell has below the lowest energy that is counted, as in the 2s bands of N, O and F, is left out, so its count can be short.", "Energies are from the Fermi level, and states are counted down to −12 eV. A shell may have gaps between its marks, so its centre is a mean and needn't be a level. Weight in a distant band can pull a mark far out, and the centre too.", "In reality the 5f states of Am are much changed by spin–orbit coupling and by correlation, which are left out, so their figures are only a rough guide.", "Densities of states are of both spins, and are converged to about 5%, except beside narrow peaks and in dips. Those at the Fermi level are averaged over about 0.1 eV, so beside a steep edge they take in its tail.", "The rest of the states lies in shells that aren't named, such as most elements' outer s, or in no orbital, as between the atoms. Most metals' empty p shells aren't projected on, so their neighbours' counts and shares take in part of that weight.", "The d shell of Am is wide enough to take in part of the neighbours' states, so its weight in the filled states and at the Fermi level can be too high.", "The remaining notes are on the crystal's structure and ground state.", "Nearly all the compounds of Am from which the hull is built are copies of like elements' compounds, so a missing competing phase is likelier than usual.", "A partly filled 5f shell has several states in r²SCAN, and a calculation can end in one that is up to 0.1 eV per atom above the lowest, with another gap and another ranking of the magnetic orders. In our tests, r²SCAN's volumes for metals with moments on americium ran from 4 to 15% too large. In our tests against measurement, r²SCAN bound trivalent americium too weakly, by about 0.8 eV for each Am atom, and tetravalent by 0.4. So it can make americium divalent where it really isn't.", "The ground state's moments on americium are the spins alone, without the orbital moments that spin–orbit coupling brings. In trivalent americium, the usual kind, the orbital moment cancels the spin, so americium may really have no moment.", "DFT can miss strong correlation in the 5f bands of americium, so the real states at the Fermi level may be quite different.", "r²SCAN can give a metal moments that are too large, or that the real one lacks, and can choose the wrong order."], "structure": {"cell": {"a": 6.85, "b": 5.422, "c": 9.503}, "sites": [["Am", "4c", -0.0002, 0.25, 0.2004], ["Am", "4c", 0.1557, 0.25, 0.5695], ["P", "4c", 0.2155, 0.25, 0.9165], ["N", "4c", 0.3215, 0.25, 0.0723], ["N", "4c", 0.4801, 0.25, 0.5722], ["N", "8d", 0.2067, 0.5027, 0.3385]], "relaxed_in": "r²SCAN", "starting_structure": "a guess, made by putting other elements into another crystal's structure, with its cell estimated from like compounds, by learned potentials and a fit to DFT's volumes"}, "values": {"filled_shells": {"Am 6d": {"electrons_per_atom": 1.4, "centre_eV": -3.8, "lower_mark_eV": -6.6, "upper_mark_eV": -1.4}, "Am 5f": {"electrons_per_atom": 6.2, "centre_eV": -1.05, "lower_mark_eV": -2.4, "upper_mark_eV": -0.3}, "P 3p": {"electrons_per_atom": 1.1, "centre_eV": -5.68, "lower_mark_eV": -6.4, "upper_mark_eV": -4.2}, "N 2p": {"electrons_per_atom": 4.0, "centre_eV": -3.39, "lower_mark_eV": -6.3, "upper_mark_eV": -1.4}}, "states_at_the_fermi_level_per_eV_per_atom": 0.55, "mean_states_per_eV_per_atom_in_ranges_from_the_fermi_level": {"−1.5 to 0 eV": 1.15, "−0.3 to 0 eV": 0.68, "0 to 0.3 eV": 0.57, "0 to 1.5 eV": 0.29}, "shares_at_the_fermi_level_percent": {"Am 5f": 72, "N 2p": 20, "Am 6d": 5, "P 3p": 1, "the rest": 3}, "states_at_the_fermi_level_per_eV_per_atom_of_its_element": {"Am 6d": 0.089, "Am 5f": 1.38, "P 3p": 0.024, "N 2p": 0.19}}, "ground_state": {"method": "r²SCAN", "program": "our DFT code", "energy_above_hull_meV_per_atom": 0, "magnetic_order": "ferromagnetic"}, "notes_on_the_results": {"notes": ["Within 1.5 eV of the Fermi level the density of states, per eV and atom and averaged over about 0.1 eV, is highest (1.99) at −1.00 eV. It stays above half of that from −1.28 to −0.53 eV. Within 1.5 eV of the Fermi level it is lowest (0.000) at the upper end of that range."]}, "run_times": {"this_property": ["Our DFT code, r²SCAN single point with density of states (28 atoms, 140 k-points, 840-point k-mesh for the density of states, spin-polarised): 4.5 min on 16 vCPUs (Intel Xeon)."]}}